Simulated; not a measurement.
{"formula": "Pd2RhO4", "space_group": "C2/m", "property": "band gap", "method": {"name": "HSE06, without phonons or spin–orbit coupling", "program": "dft", "known_error": "In our tests HSE06 and r²SCAN disagreed on which magnets are half-metals, as on Co₂MnSi and Co₂FeSi, and we have no test of one spin's gap against measurement."}, "notes": ["HSE06 exaggerates a metal's splitting of the spins, and can make a half-metal of one that really has no such gap, or no moments.", "The calculation keeps the crystal's symmetry, so it could miss a gap that needs orbitals or charges to order, or atoms to pair.", "Spin–orbit coupling, which is left out, can open a gap in a partly filled 4d or 5d shell.", "An atomic sphere holds only a third to three quarters of a 4d or 5d ion's spin.", "The remaining notes are on the crystal's structure and ground state.", "Without a U, r²SCAN can turn an insulating oxide or halide with moments into a metal.", "r²SCAN can give a metal moments that are too large, or that the real one lacks, and can choose the wrong order."], "caution": "The crystal's structure or ground state is in some doubt; see the notes after the results.", "structure": {"cell": {"a": 12.13, "b": 3.12, "c": 4.374, "beta": 109.97}, "sites": [["Pd", "4i", 0.2945, 0, 0.3422], ["Rh", "2a", 0, 0, 0], ["O", "4i", 0.153, 0, 0.9294], ["O", "4i", 0.4427, 0, 0.7086]], "relaxed_in": "r²SCAN", "starting_structure": "a calculated one from the Alexandria database"}, "values": {"band_gap_eV": 0.0, "gap_of_one_spin_eV": 1.2, "sizes_of_the_largest_moments_within_atomic_spheres_μB": {"Rh": 0.38, "O": 0.23}}, "ground_state": {"method": "r²SCAN", "program": "dft", "energy_above_hull_meV_per_atom": 109, "band_gap_eV": 0.0, "magnetic_order": "ferromagnetic", "kind_of_order_is_decided_in_this_method": false}, "notes_on_the_results": {"notes": ["The valence and conduction bands overlap, by at least 0.34 eV.", "It is a half-metal in HSE06: the majority spin has a gap of 1.20 eV, with the Fermi level about 0.4 eV above the gap's lower edge.", "In r²SCAN it isn't a half-metal.", "The remaining notes are on the crystal's structure and ground state.", "The magnetic order is undecided, since the lowest states are too close to rank with confidence.", "The ground state leaves out spin–orbit coupling, which is strong on Rh, and can change or remove the moments, and with them the order and any gap."]}, "run_times": {"this_property": ["HSE06 single point with band energies, 2 runs (7 atoms, 225 k-points, bands at 18 k-points, spin-polarised): 1.7 to 1.9 min each on 16 vCPUs (Intel Xeon).", "PBEsol+U single point, 4 runs (7 atoms, 36 k-points, spin-polarised): 4 to 8 s each on 4 vCPUs (Intel Xeon), summing to 23 s.", "PBEsol+U search for the lowest filling of the orbitals (7 atoms, 36 k-points, spin-polarised, light settings): 6 s on 4 vCPUs (Intel Xeon).", "Together these used 61 vCPU-minutes."]}}